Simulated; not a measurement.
{"title": "Selective deposition: Hf(NEtMe)₄ [tetrakis(ethylmethylamido)hafnium] on a layer of the inhibitor hexyne [3-hexyne] on bare W(110)", "layer": {"each_molecule_binds_by": "hexyne → C₆H₉* + ½ H₂", "molecules_in_the_full_cell": 5, "molecules_per_nm2": 3.4, "note": "The layer is taken as given here, whether or not it would form and last at a process's temperature."}, "notation": "A star marks what is bound to the surface, and an inhibitor's group is written as its formula in square brackets.", "series": [{"series": "Selective deposition: Hf(NEtMe)₄ [tetrakis(ethylmethylamido)hafnium] on a layer of hexyne [3-hexyne] on each surface", "what_changes": "the surface"}, {"series": "Selective deposition: each precursor on a layer of hexyne [3-hexyne] on bare W(110)", "what_changes": "the precursor"}, {"series": "Selective deposition: Hf(NEtMe)₄ [tetrakis(ethylmethylamido)hafnium] on a layer of each inhibitor on bare W(110)", "what_changes": "the inhibitor"}], "method": {"slab": "The slab was cut from the bulk crystal, with 4 atomic layers. The lowest 2 are held at the bulk's places. Its pattern was then repeated in a wider cell. Learned potentials proposed the layer's packing. For this record DFT relaxed all but the 42 held atoms of the slab's 159 (W₈₄C₃₀H₄₅), in a periodic cell of 12.94 by 12.94 Å at 118° (1.48 nm²) that is 32.5 Å high. Those atoms and that height are the full layer's.", "dft": "Plane-wave PAW DFT, with a cutoff of 510 eV (around which the plane waves fade out), a 2×2 mesh of k-points shifted from Γ by 0.5 and 0.5 of a step, Gaussian smearing of 0.2 eV and a dipole correction. Each gas is one molecule in a box, at the same cutoff. Structures were converged on r²SCAN+rVV10's own forces, to 0.05 eV/Å, or at worst 0.1, unless a doubt says otherwise, by our optimiser, in which a learned potential only chooses the next point. Each energy is then a single point with a search for lower electronic states, magnetic ones included. The values in optB88-vdW and rev-vdW-DF2 are such single points on r²SCAN+rVV10's structures, and not those methods' own minima or saddles.", "search": "The structures were proposed by the potential PET-MAD (PET-MAD-S 1.6, learned from r²SCAN without spin), with D3(BJ) added. For binding, the whole precursor was dropped on the layer from up to 28 starts, and the lowest were briefly annealed with the layer. A reaction's own start counts as bound too, unless the potential's way in to it has a hump that would hinder it. A lower start behind such a hump is noted, or listed as a reaction if it binds by over 1.8 eV. Each search's energies count from the lowest, in DFT, of a few forms of the layer alone, among them any lower one that it had itself made. These reactions were searched, unless a note says otherwise: the sort that is fastest on the clean face and up to two others, at the roomiest places that the layer leaves, and the likeliest of a few sorts of attack on the inhibitor. For each, the precursor was lowered into the layer from up to 28 starts, held with its bonds half made, and annealed. The lowest structures were climbed to saddles, or scanned along those bonds. Where the top was low, the precursor was also drawn back out by stages, to look for a higher point on its way in. DFT then converged the best path's top and its products, but didn't follow the path between them. A saddle has a negative curvature in DFT along the reacting bonds, and may have soft unstable motions besides. Where none was reached, the top is a structure that springs held, without the springs' energy, which can lie above or below the true saddle. Where the way in has a top too, the values are for the one whose free energy at 500 K is estimated to be higher, and each rate takes whichever is higher by its own method and temperature. A second learned potential also annealed some of the best structures, and its structure is used where DFT found that clearly lower. A lower pose or path, or another reaction altogether, may exist.", "states": "All of these are r²SCAN+rVV10's, unless a key names another method. An atom's number is its place in the cell, and a bonded neighbour is any atom within about 1.3 times the sum of the covalent radii, which at a saddle can be a mere contact. Energies count from the surface before the step, with any arriving gas far away. The dipole is the whole cell's, and is positive where its positive end is on top. The room above a site is the mean distance to the inhibitors' nearest heavy atom from points 1.5, 3 and 4.5 Å above it, each counted up to 6 Å. Positions are those of the precursor and the atoms that hold it, with the vacuum along +z.", "rates": "Rates are by transition-state theory, from each named method's energies on r²SCAN+rVV10's structures, with a value for each temperature. The spread is the range of the methods' logarithms. rev-vdW-DF2 and optB88-vdW are close kin, so their agreement shows little. Gases are ideal, with their translation, rigid rotation, symmetry number and spin. Estimated vibrations come from a rule of ours, which turns a gas's rigid motions into soft vibrations and is fitted to calculated ones, so their prefactors are only typical ones. On 919 calculated states, most of them outside that fit, it misses the free energy's thermal part by 12% on average (about 13-fold in a rate at 280 °C), and by far more with bulky ligands, so it's shifted to match a like calculated state where there is one. For a bulky precursor that is bonded or reacting on an insulator's layer, that shift instead comes from fits of ours to how tightly its structure is held, made on about 4,000 calculated states. With each face left out in turn, they miss those states' thermal part by 5% on average (about threefold in a rate at 250 °C). They're less sure in the most crowded states, and at a top that is no saddle. On a conductor's layer the same fits are used, and are less sure, since they were made on insulators. They're corrected there by half of their mean miss on the clean face, for that precursor or else for others. Every site is taken to cover 0.2 nm², to match the calculated one, to ignore its neighbours and to trap each molecule that strikes it while it's empty. Desorption follows from that by detailed balance. “At once” marks a constant over kT/h, about 10¹³ s⁻¹, where this theory fails and no spread is given. A reaction's rate is how fast an unreacted site is converted for good, if that were its only reaction. A product can fall back until its by-product leaves, or until a further step uses it up, which is assumed to take a second. Only the time that a site spends unreacted is counted, so a rate can exceed that step's. An H atom that splits off an arriving molecule on a metal is assumed not to return. The rate includes the wait for a molecule, so it can't exceed the collisions, and methods that all reach that limit may still differ on the barrier. Tunnelling, other conformers and a weakly bound molecule's free gliding are left out, so the spread isn't the whole error. These are single steps on an ideal face, and not rates of growth."}, "known_errors": ["This method's transition states missed our check against measurements: r²SCAN+rVV10 put 18 of 19, mostly of small molecules on silicon and metals, lower against the gas than experiments do, and was off by 0.38 eV on average (76% of their mean size, or 3.7 decades in a rate at 250 °C), and rev-vdW-DF2 by 0.30 eV (59%). A second check judged r²SCAN+rVV10's mean errors by pass marks that we fixed beforehand. Its measurements are mostly of small molecules, and its desorptions mostly of weakly bound ones, near 200 K. The 55 free-energy barriers to desorption from metals were 22% off, mostly too high, which passes, but is no better than guessing one value for all (rev-vdW-DF2 was 30% off, mostly too low, and misses). Without Au and Ag r²SCAN+rVV10's error is 32%, which would miss. The 31 on bare oxides and graphite were 18% off, which passes (rev-vdW-DF2 was 29% off, and misses). The 20 prefactors of desorption were 1.5 decades off, mostly too high, which only just passes, but is no better than guessing one value for all. The 16 free-energy barriers to a first reaction on metals were 26% off, mostly too low, which misses (rev-vdW-DF2 was 26% off, mostly too low, and misses). The 14 free-energy barriers to a layer's decomposition on metals were 51% off, mostly too high, which misses, and is no better than guessing one value for all (rev-vdW-DF2 was 50% off, and misses). The worst was four times too high, in a perfect layer that left its fragments no free site, and 3 more layers gave no value. The 10 chances that a precursor reacts at a collision were 4.2 decades off, too high in 8, which misses, and is no better than guessing one value for all (rev-vdW-DF2 was 4.0 decades off, too high in 8, and misses). About half of those references are our estimates from the dose that saturates a face, whereas the calculation is for its best site. The 12 chances that H₂ or CH₄ reacts at a collision with a metal were 1.6 decades off, too high in 12, which passes (rev-vdW-DF2 was 1.0 decades off, too high in 10, and passes). The 43 full layers' densities were 27% off, which misses. On metals the outcome was right for 42 of 43 molecules that react on heating, and 18 of 27 that leave whole, which misses. Another 5 of its slowest cases hadn't ended. No rate was checked for a precursor of Mo, Ru or Hf, on a native oxide, or for any precursor on a layer.", "The layer is one packing in a small periodic cell, on an ideal slab, and a missing molecule repeats in every cell. A real layer has a range of gaps, and boundaries and dirt, and can spread aside to make room. A co-reactant can also change it, as by hydrolysing a silane's remaining ligands. So these numbers don't say whether a real film grows. No barrier in a layer has been checked against a measurement.", "Forty cases on layers were searched again, from another seed and with twice the effort. In r²SCAN+rVV10, 76 bound states moved by 0.06 eV on average (5% of the binding), and three were lower by 0.2 to 0.9 eV. 126 reactions' tops moved by 0.15 eV (13% of their mean distance from the gas's level): 12 were lower by 0.2 to 1.3 eV, and 14 higher by 0.2 to 1.0. So the fastest rate at 250 °C moved over a hundredfold on 17 of 75 faces. Both searches share their potentials and their rules for sites, and can miss the same path.", "Outside the rates, energies are electronic ones, extrapolated to no smearing, with no zero-point, thermal or entropy terms and no spin–orbit coupling. They hold for this slab and coverage, and the slab's size wasn't varied for this case.", "These are calculated steps on ideal slabs, and no forecast of whether or where a film grows, even where the methods agree. A rule that we built on such steps called 22 of 50 published cases of selective deposition rightly (44%), where always saying “no selectivity” gets 25."], "on_the_full_layer": {"the_layer_alone": {"room_above_the_roomiest_site_Å": 2.6, "work_function_eV": 3.53, "dipole_e_Å": 1.24}, "binding": {"value": {"quantity": "adsorption energy of the whole precursor, which is negative where it binds", "eV": {"r²SCAN+rVV10": -0.85, "optB88-vdW": -1.06, "rev-vdW-DF2": -0.72}, "agreement": "The slab's 3 methods with dispersion agree on the sign, and span 0.34 eV, or 40% of r²SCAN+rVV10's value."}, "held_by": "no bond or hydrogen bond, going by distances", "shortest_distances_Å": {"its H to an inhibitor's H": 2.15}, "height_of_its_Hf_above_the_undisturbed_layer's_highest_heavy_atom_Å": 3.6, "bader_charge_of_the_bound_molecule_e": 0.01}, "reactions": [{"sort": "scission of one of its C–H bonds", "equation": "Hf(NEtMe)₄ → C₁₂H₃₁HfN₄* + H*, by C–H scission", "outcome": "DFT converged a saddle, which in the learned potential leads from the whole precursor to the products. On the way in between the inhibitors, the potential found no hump that lay above both its own top of the reaction and a level 1.1 eV under the gas.", "values": [{"quantity": "energy of the saddle, from the layer and the gas apart", "eV": {"r²SCAN+rVV10": 1.24, "optB88-vdW": 1.17, "rev-vdW-DF2": 1.47}, "agreement": "The slab's 3 methods with dispersion agree on the sign, and span 0.30 eV, or 24% of r²SCAN+rVV10's value."}, {"quantity": "barrier, from the bound precursor to the saddle", "eV": {"r²SCAN+rVV10": 2.08, "optB88-vdW": 2.23, "rev-vdW-DF2": 2.19}, "agreement": "The slab's 3 methods with dispersion span 0.15 eV, or 7% of r²SCAN+rVV10's value."}, {"quantity": "that top less the same reaction's on the clean face, each from its own reactants apart, in its own cell and at its own best site, which needn't be the same one", "eV": {"r²SCAN+rVV10": 4.65, "optB88-vdW": 3.89, "rev-vdW-DF2": 4.29}, "agreement": "The slab's 3 methods with dispersion agree on the sign, and span 0.76 eV, or 16% of r²SCAN+rVV10's value."}, {"quantity": "reaction energy with all the products on the surface, from the layer and the gas apart", "eV": {"r²SCAN+rVV10": 0.44, "optB88-vdW": 0.39, "rev-vdW-DF2": 0.74}, "agreement": "The slab's 3 methods with dispersion agree on the sign, and span 0.35 eV, or 80% of r²SCAN+rVV10's value."}], "states": [{"state": "the reaction's top", "energy_eV": 1.24, "lengths_Å": {"C161–H165": 1.59, "H165–W76": 2.2, "C161–W77": 2.44}, "height_of_its_Hf_above_the_undisturbed_layer's_highest_heavy_atom_Å": 2.6, "bonded_neighbours_Å": {"W76": "C133 2.19, 10 W at 2.67 to 3.23", "W77": "H165 1.84, C161 2.44, 10 W at 2.69 to 3.21", "C161": "H166 1.08, H167 1.09, C162 1.53, W77 2.44", "H165": "W77 1.84"}, "bader_charges_e": {"W76": 0.39, "W77": 0.25, "C161": -0.26, "H165": -0.19}, "work_function_eV": 3.44, "dipole_e_Å": 1.32}, {"state": "the products on the surface", "energy_eV": 0.44, "lengths_Å": {"C161–H165": 2.52, "H165–W76": 1.89, "C161–W77": 2.25}, "height_of_its_Hf_above_the_undisturbed_layer's_highest_heavy_atom_Å": 2.6, "bonded_neighbours_Å": {"W76": "H165 1.89, C133 2.20, 10 W at 2.65 to 3.23", "W77": "H165 2.00, C161 2.25, 10 W at 2.72 to 3.29", "C161": "H167 1.09, H166 1.09, C162 1.53, W77 2.25", "H165": "W76 1.89, W77 2.00, W81 2.03"}, "bader_charges_e": {"W76": 0.46, "W77": 0.43, "C161": -0.34, "H165": -0.46}, "work_function_eV": 3.61, "dipole_e_Å": 1.17}], "positions_Å": {"the reaction's top": "W76 10.22 1.67 12.67; W77 10.07 4.35 12.80; Hf160 10.19 3.06 19.41; C161 9.85 4.21 15.22; C162 10.70 4.15 16.49; N163 9.95 4.27 17.75; C164 9.38 5.58 18.03; H165 10.55 3.24 14.18; H166 9.00 3.54 15.34; H167 9.48 5.22 15.09; H168 11.47 4.92 16.42; H169 11.22 3.20 16.56; H170 8.74 5.95 17.23; H171 8.76 5.54 18.93; H172 10.14 6.35 18.21; C173 14.28 2.06 20.21; C174 12.82 1.76 20.56; N175 11.88 1.94 19.46; C176 12.16 1.06 18.34; H177 14.39 3.09 19.85; H178 14.66 1.39 19.44; H179 14.90 1.94 21.10; H180 12.76 0.72 20.92; H181 12.50 2.40 21.38; H182 13.09 1.32 17.81; H183 11.35 1.11 17.60; H184 12.25 0.01 18.66; C185 12.18 5.47 20.21; C186 11.00 5.46 21.17; N187 10.18 4.26 21.06; C188 9.20 4.20 22.13; H189 12.88 4.67 20.44; H190 12.71 6.42 20.27; H191 11.86 5.35 19.17; H192 11.38 5.55 22.20; H193 10.37 6.36 21.00; H194 8.60 3.30 22.05; H195 8.52 5.07 22.10; H196 9.68 4.21 23.11; C197 9.42 -0.41 19.82; C198 8.20 0.49 19.83; N199 8.53 1.89 19.65; C200 7.31 2.69 19.56; H201 9.12 -1.45 20.01; H202 10.14 -0.11 20.58; H203 9.92 -0.38 18.85; H204 7.65 0.36 20.77; H205 7.51 0.18 19.03; H206 6.71 2.61 20.48; H207 6.68 2.36 18.72; H208 7.54 3.75 19.40"}}, {"sort": "scission of its Hf–NEtMe bond", "equation": "Hf(NEtMe)₄ → Hf(NEtMe)₃* + NEtMe*"}], "not_searched": ["No attack on the inhibitor was searched, since none of the usual sorts suits it and this precursor."], "rates": {"celsius": [150, 250, 350], "gas_pressure_Pa": 10, "log10_collisions_with_a_site_per_second": [4.1, 4.1, 4.0], "the_whole_molecule": {"vibrations": "estimated", "entropy_of_adsorption_J_per_mol_K_at_250_C_and_1_bar": -241, "desorption": {"log10_rate_constant_per_second": {"r²SCAN+rVV10": [11.7, "at once", "at once"], "rev-vdW-DF2": ["at once", "at once", "at once"], "optB88-vdW": [9.1, 11.3, 12.7]}}, "log10_share_of_sites_taken_if_it_did_not_react": {"r²SCAN+rVV10": [-7.6, -9.3, -10.5], "rev-vdW-DF2": [-9.1, -10.5, -11.5], "optB88-vdW": [-5.0, -7.2, -8.7], "spread": [4.1, 3.3, 2.8]}}, "reactions": [{"equation": "Hf(NEtMe)₄ → C₁₂H₃₁HfN₄* + H*, by C–H scission", "note": "By r²SCAN+rVV10 at 150 °C its H could return within a second, so its rate holds only if that H is carried off.", "vibrations": "estimated", "over_its_transition_state_from_the_bound_molecule": {"log10_prefactor_per_second_at_250_C": 11.8, "arrhenius_activation_energy_eV_at_250_C": {"r²SCAN+rVV10": 1.87, "rev-vdW-DF2": 1.98, "optB88-vdW": 2.03}, "log10_rate_constant_per_second": {"r²SCAN+rVV10": [-10.5, -6.2, -3.3], "rev-vdW-DF2": [-11.8, -7.3, -4.2], "optB88-vdW": [-12.3, -7.7, -4.5], "spread": [1.8, 1.5, 1.2]}}, "log10_reverse_rate_constant_per_second": {"r²SCAN+rVV10": [2.9, 4.8, 6.1], "rev-vdW-DF2": [3.7, 5.4, 6.6], "optB88-vdW": [3.1, 5.0, 6.3], "spread": [0.8, 0.6, 0.5]}, "log10_chance_that_a_colliding_molecule_reacts_before_it_leaves": {"r²SCAN+rVV10": [-22.2, -19.6, -17.8], "rev-vdW-DF2": [-24.9, -21.9, -19.7], "optB88-vdW": [-21.4, -19.0, -17.3], "spread": [3.5, 2.9, 2.4]}, "log10_rate_per_site_per_second_if_it_were_the_only_reaction": {"r²SCAN+rVV10": [-18.1, -15.6, -13.8], "rev-vdW-DF2": [-20.8, -17.8, -15.7], "optB88-vdW": [-17.3, -14.9, -13.3], "spread": [3.5, 2.9, 2.4]}}, {"equation": "Hf(NEtMe)₄ → Hf(NEtMe)₃* + NEtMe*"}]}}, "on_the_layer_with_one_molecule_missing": {"the_layer_alone": {"room_above_the_roomiest_site_Å": 3.5, "work_function_eV": 3.66, "dipole_e_Å": 1.14}, "binding": {"value": {"quantity": "adsorption energy of the whole precursor, which is negative where it binds", "eV": {"r²SCAN+rVV10": -1.0, "optB88-vdW": -1.23, "rev-vdW-DF2": -0.85}, "agreement": "The slab's 3 methods with dispersion agree on the sign, and span 0.38 eV, or 38% of r²SCAN+rVV10's value."}, "held_by": "no bond or hydrogen bond, going by distances", "shortest_distances_Å": {"its H to the face's W": 2.97}, "height_of_its_Hf_above_the_undisturbed_layer's_highest_heavy_atom_Å": 3.0, "bader_charge_of_the_bound_molecule_e": -0.02}, "reactions": [{"sort": "scission of one of its C–H bonds", "equation": "Hf(NEtMe)₄ → C₁₂H₃₁HfN₄* + H*, by C–H scission", "outcome": "DFT converged a saddle, which in the learned potential leads from the whole precursor to the products. On the way in between the inhibitors, the potential found no hump that lay above both its own top of the reaction and a level 1.1 eV under the gas.", "values": [{"quantity": "energy of the saddle, from the layer and the gas apart", "eV": {"r²SCAN+rVV10": -0.28, "optB88-vdW": -0.3, "rev-vdW-DF2": -0.03}, "agreement": "The slab's 3 methods with dispersion agree on the sign, and span 0.27 eV, or 96% of r²SCAN+rVV10's value."}, {"quantity": "barrier, from the bound precursor to the saddle", "eV": {"r²SCAN+rVV10": 0.72, "optB88-vdW": 0.93, "rev-vdW-DF2": 0.82}, "agreement": "The slab's 3 methods with dispersion span 0.21 eV, or 29% of r²SCAN+rVV10's value."}, {"quantity": "that top less the same reaction's on the clean face, each from its own reactants apart, in its own cell and at its own best site, which needn't be the same one", "eV": {"r²SCAN+rVV10": 3.13, "optB88-vdW": 2.42, "rev-vdW-DF2": 2.8}, "agreement": "The slab's 3 methods with dispersion agree on the sign, and span 0.71 eV, or 23% of r²SCAN+rVV10's value."}, {"quantity": "reaction energy with all the products on the surface, from the layer and the gas apart", "eV": {"r²SCAN+rVV10": -1.55, "optB88-vdW": -1.52, "rev-vdW-DF2": -1.23}, "agreement": "The slab's 3 methods with dispersion agree on the sign, and span 0.32 eV, or 21% of r²SCAN+rVV10's value."}], "states": [{"state": "the reaction's top", "energy_eV": -0.28, "lengths_Å": {"C146–H150": 1.52, "H150–W78": 1.92, "C146–W78": 2.5}, "height_of_its_Hf_above_the_undisturbed_layer's_highest_heavy_atom_Å": 2.2, "bonded_neighbours_Å": {"W78": "H150 1.92, C146 2.50, 10 W at 2.70 to 3.20", "C146": "H152 1.10, H151 1.10, C147 1.53, W78 2.50", "H150": "W78 1.92, W66 2.06, W83 2.11"}, "bader_charges_e": {"W78": 0.2, "C146": -0.3, "H150": -0.23}, "work_function_eV": 3.52, "dipole_e_Å": 1.25}, {"state": "the products on the surface", "energy_eV": -1.55, "lengths_Å": {"C146–H150": 3.8, "H150–W78": 4.23, "C146–W78": 2.33}, "height_of_its_Hf_above_the_undisturbed_layer's_highest_heavy_atom_Å": 2.0, "bonded_neighbours_Å": {"W78": "C146 2.33, 10 W at 2.67 to 3.22", "C146": "H152 1.09, H151 1.14, C147 1.56, W78 2.33, W66 2.43", "H150": "W83 1.90, W84 2.04, W67 2.06"}, "bader_charges_e": {"W78": 0.25, "C146": -0.44, "H150": -0.49}, "work_function_eV": 3.57, "dipole_e_Å": 1.2}], "positions_Å": {"the reaction's top": "W66 -0.61 8.22 12.67; W78 -3.08 7.05 12.68; W83 -3.30 9.87 12.58; Hf145 -1.94 8.96 19.00; C146 -2.05 7.46 14.92; C147 -2.75 8.34 15.96; N148 -2.54 7.90 17.33; C149 -3.19 6.63 17.60; H150 -2.33 8.43 13.79; H151 -0.96 7.42 15.08; H152 -2.40 6.42 14.95; H153 -3.82 8.35 15.72; H154 -2.39 9.37 15.85; H155 -3.07 6.35 18.65; H156 -4.27 6.69 17.39; H157 -2.78 5.81 17.00; C158 -3.99 12.79 19.04; C159 -2.87 11.99 19.70; N160 -2.32 10.94 18.88; C161 -1.64 11.40 17.69; H162 -4.81 12.13 18.74; H163 -3.63 13.30 18.14; H164 -4.38 13.55 19.72; H165 -2.07 12.68 20.01; H166 -3.25 11.53 20.63; H167 -0.92 12.21 17.90; H168 -2.32 11.74 16.90; H169 -1.05 10.58 17.25; C170 -5.06 8.81 19.72; C171 -4.29 8.05 20.78; N172 -2.85 8.20 20.67; C173 -2.17 7.58 21.79; H174 -4.78 8.50 18.71; H175 -4.88 9.89 19.79; H176 -6.13 8.64 19.83; H177 -4.61 8.40 21.78; H178 -4.56 6.98 20.74; H179 -1.09 7.68 21.68; H180 -2.40 6.50 21.86; H181 -2.46 8.03 22.74; C182 0.46 10.61 20.71; C183 1.05 9.41 20.00; N184 0.07 8.63 19.26; C185 0.71 7.50 18.61; H186 1.22 11.10 21.32; H187 -0.36 10.32 21.38; H188 0.07 11.34 20.00; H189 1.54 8.75 20.74; H190 1.85 9.74 19.32; H191 1.19 6.83 19.34; H192 1.50 7.84 17.92; H193 -0.01 6.92 18.04"}}, {"sort": "scission of its Hf–NEtMe bond", "equation": "Hf(NEtMe)₄ → Hf(NEtMe)₃* + NEtMe*"}], "not_searched": ["No attack on the inhibitor was searched, since none of the usual sorts suits it and this precursor."], "rates": {"celsius": [150, 250, 350], "gas_pressure_Pa": 10, "log10_collisions_with_a_site_per_second": [4.1, 4.1, 4.0], "the_whole_molecule": {"vibrations": "estimated", "entropy_of_adsorption_J_per_mol_K_at_250_C_and_1_bar": -241, "desorption": {"log10_prefactor_per_second_at_250_C": 20.4, "arrhenius_activation_energy_eV_at_250_C": {"r²SCAN+rVV10": 0.89, "optB88-vdW": 1.12}, "log10_rate_constant_per_second": {"r²SCAN+rVV10": [9.8, 11.9, "at once"], "rev-vdW-DF2": [11.7, "at once", "at once"], "optB88-vdW": [7.1, 9.7, 11.4], "spread": [4.6, null, null]}}, "log10_share_of_sites_taken_if_it_did_not_react": {"r²SCAN+rVV10": [-5.7, -7.8, -9.2], "rev-vdW-DF2": [-7.6, -9.3, -10.5], "optB88-vdW": [-3.0, -5.6, -7.4], "spread": [4.6, 3.7, 3.1]}}, "reactions": [{"equation": "Hf(NEtMe)₄ → C₁₂H₃₁HfN₄* + H*, by C–H scission", "note": "By r²SCAN+rVV10 at 250 °C its H could return within a second, so its rate holds only if that H is carried off.", "vibrations": "estimated", "over_its_transition_state_from_the_bound_molecule": {"log10_prefactor_per_second_at_250_C": 13.2, "arrhenius_activation_energy_eV_at_250_C": {"r²SCAN+rVV10": 0.53, "rev-vdW-DF2": 0.62, "optB88-vdW": 0.73}, "log10_rate_constant_per_second": {"r²SCAN+rVV10": [6.9, 8.1, 9.0], "rev-vdW-DF2": [5.8, 7.2, 8.2], "optB88-vdW": [4.5, 6.1, 7.3], "spread": [2.4, 2.0, 1.7]}}, "log10_reverse_rate_constant_per_second": {"r²SCAN+rVV10": [-2.1, 0.9, 2.9], "rev-vdW-DF2": [-1.2, 1.6, 3.5], "optB88-vdW": [-1.5, 1.4, 3.3], "spread": [0.9, 0.7, 0.6]}, "log10_chance_that_a_colliding_molecule_reacts_before_it_leaves": {"r²SCAN+rVV10": [-2.9, -3.7, -4.3], "rev-vdW-DF2": [-5.9, -6.2, -6.3], "optB88-vdW": [-2.6, -3.5, -4.1], "spread": [3.3, 2.7, 2.2]}, "log10_rate_per_site_per_second_if_it_were_the_only_reaction": {"r²SCAN+rVV10": [1.2, 0.3, -0.3], "rev-vdW-DF2": [-1.8, -2.1, -2.3], "optB88-vdW": [1.5, 0.5, -0.1], "spread": [3.3, 2.6, 2.2]}}, {"equation": "Hf(NEtMe)₄ → Hf(NEtMe)₃* + NEtMe*"}]}}, "run_times": ["annealing of the layer with the learned potential PET-MAD and D3(BJ), 2 runs (144 to 159 atoms): 554 to 580 s each on 16 vCPUs (AMD EPYC).", "search for the precursor's poses on the layer with the learned potential PET-MAD and D3(BJ), 2 runs (193 to 208 atoms): 1,078 to 1,109 s each on 16 vCPUs (AMD EPYC, Intel Xeon).", "search for the precursor's reaction in the layer with the learned potential PET-MAD and D3(BJ), 4 runs (193 to 208 atoms): 1,810 to 2,780 s each on 16 vCPUs (Intel Xeon).", "r²SCAN+rVV10 relaxation of a molecule in the DFT code, with the learned potential PET-MAD choosing the steps (49 atoms): 45 s on 16 vCPUs (AMD EPYC).", "r²SCAN+rVV10 single point of a molecule in the DFT code, with a search for lower electronic states (49 atoms): 56 s on 16 vCPUs (AMD EPYC).", "r²SCAN+rVV10 relaxation, with the learned potential PET-MAD choosing the steps, 12 runs (144 to 208 atoms): 75 to 625 s each on 16 vCPUs (AMD EPYC, Intel Xeon).", "anneals by molecular dynamics, and relaxations with a learned potential, and not DFT, 6 runs (193 to 208 atoms): 158 to 199 s each on one shared H100.", "r²SCAN+rVV10 single point, with a search for lower electronic states, 10 runs (144 to 208 atoms): 1,204 to 3,999 s each on 16 vCPUs (AMD EPYC, Intel Xeon).", "r²SCAN+rVV10 search for a saddle in the DFT code, with the learned potential PET-MAD choosing the steps, 4 runs (193 to 208 atoms): 409 to 687 s each on 16 vCPUs (AMD EPYC).", "r²SCAN+rVV10 held relaxation, with the learned potential PET-MAD choosing the steps, 2 runs (193 to 208 atoms): 310 to 1,278 s each on 16 vCPUs (AMD EPYC, Intel Xeon).", "rev-vdW-DF2 single point, with a search for lower electronic states, 10 runs (144 to 208 atoms): 534 to 2,408 s each on 16 vCPUs (AMD EPYC, Intel Xeon).", "optB88-vdW single point, with a search for lower electronic states, 10 runs (144 to 208 atoms): 575 to 1,082 s each on 16 vCPUs (AMD EPYC, Intel Xeon).", "rev-vdW-DF2 single point of a molecule in the DFT code, with a search for lower electronic states (49 atoms): 45 s on 16 vCPUs (AMD EPYC).", "optB88-vdW single point of a molecule in the DFT code, with a search for lower electronic states (49 atoms): 45 s on 16 vCPUs (AMD EPYC)."]}